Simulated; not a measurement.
{"formula": "Ta2PdSe2S4", "space_group": "C2/m", "property": "band gap", "method": {"name": "HSE06, without phonons or spin–orbit coupling, but for the values that name the coupling", "program": "dft", "known_error": "In our tests HSE06 closed several narrow gaps, of up to 0.3 eV, and an optical one of 0.75 eV. A zero can also be false where the real crystal has a lower symmetry."}, "notes": ["The calculation keeps the crystal's symmetry, so it could miss a gap that needs orbitals or charges to order, or atoms to pair."], "structure": {"cell": {"a": 12.204, "b": 3.308, "c": 10.013, "beta": 114.87}, "sites": [["Pd", "2a", 0, 0, 0], ["Ta", "4i", 0.3171, 0, 0.705], ["Se", "4i", 0.0041, 0, 0.2476], ["S", "4i", 0.2097, 0, 0.1269], ["S", "4i", 0.3336, 0, 0.4544]], "relaxed_in": "r²SCAN+rVV10", "starting_structure": "a calculated one, made by putting other elements into a structure from the Materials Project or the Crystallography Open Database and relaxing it with the learned potential PET-OMat"}, "values": {"band_gap_eV": 0.0, "band_gap_with_spin_orbit_eV": 0.0}, "ground_state": {"method": "r²SCAN+rVV10", "program": "dft", "energy_above_hull_meV_per_atom": 0, "band_gap_eV": 0.0, "band_gap_with_spin_orbit_eV": 0.0, "magnetic_order": "none"}, "notes_on_the_results": {"notes": ["The valence and conduction bands overlap, by at least 0.24 eV.", "When HSE06 is made self-consistent with spin–orbit coupling, any gap is still under 0.05 eV."]}, "run_times": {"this_property": ["HSE06 single point with band energies (9 atoms, 108 k-points, bands at 13 k-points): 4.1 min on 16 vCPUs (AMD EPYC).", "HSE06 single point (9 atoms, 108 k-points): 68 s on 16 vCPUs (AMD EPYC).", "HSE06+SOC single point with band energies (9 atoms, 108 k-points, bands at 3 k-points): 10 min on 32 vCPUs (AMD EPYC).", "Together these used 6.9 vCPU-hours."]}}